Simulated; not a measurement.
{"formula": "SmAuAs2", "space_group": "Pnma", "property": "Bader charges", "method": {"name": "r²SCAN, with Bader's analysis of the density", "program": "our DFT code", "known_error": "In our tests on ten compounds of lanthanides with 4f in the core, our DFT code's charge on the lanthanide was 0.03 to 0.08 e higher than VASP's, and no other element's differed by more."}, "notes": ["Sites are numbered by element in the order of the structure's list, and are given only where an element's atoms differ by 0.05 e or more.", "A Bader charge is not an oxidation state: in a salt it's usually smaller, and in an alloy it also counts how the atoms share the space.", "Our own script averages the atoms' charges, and gives any maximum of the density on a bond between two like atoms of a non-metal or metalloid to those atoms.", "Electrons between the atoms, as in an electride, count as an atom's unless the density has a maximum there.", "The values leave out spin–orbit coupling.", "The remaining notes are on the crystal's structure and ground state.", "Sm is calculated as trivalent, with its 4f electrons held in the core, so their moment and levels are left out. Its PAW file is pslibrary's, regenerated with an added f projector that was set by agreement with VASP.", "The ground state's values with spin–orbit coupling are our DFT code's without it, plus the changes that VASP finds in r²SCAN, since our DFT code can't add it with our PAW files that hold 4f electrons in the core."], "structure": {"cell": {"a": 20.801, "b": 4.009, "c": 4.1}, "sites": [["Sm", "4c", 0.1164, 0.25, 0.225], ["Au", "4c", 0.2443, 0.25, 0.6618], ["As", "4c", 0.0023, 0.25, 0.6979], ["As", "4c", 0.3427, 0.25, 0.2327]], "relaxed_in": "r²SCAN", "starting_structure": "a calculated one from the Materials Project"}, "values": {"mean_charges_e": {"Sm": 1.66, "Au": -0.29, "As": -0.69}, "charges_of_unlike_sites_e": {"As1": -0.59, "As2": -0.78}, "mean_basin_volumes_Å3": {"Sm": 18.1, "Au": 20.0, "As": 23.7}}, "ground_state": {"method": "r²SCAN", "program": "our DFT code", "energy_above_hull_meV_per_atom": 56, "magnetic_order_without_4f_moments": "none"}, "run_times": {"this_property": ["Our DFT code, r²SCAN single point with Bader charges (16 atoms, 264 k-points): 22 s on 16 vCPUs (AMD EPYC)."]}}